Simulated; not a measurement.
{"formula": "ScHfRuCu", "space_group": "P4mm", "property": "plasma frequency and Fermi velocity", "method": {"name": "r²SCAN", "program": "The DFT code and BoltzTraP2 26.3.1", "known_error": "In our tests on 28 metals, its plasma frequencies missed the measured ones by 13% in the median and were mostly too high, most of all in the magnets Fe and FeSn, at 1.7 and 2.6 times the measured."}, "notes": ["BoltzTraP2 interpolated the bands from 664 irreducible k-points. The sums over the Fermi surface are at 300 K, without spin–orbit coupling. The plasma frequency is Drude's, unscreened. All electrons are taken to have one mean free path λ, which isn't calculated. Correlations that make electrons heavier are left out."], "values": {"plasma_frequency_eV": 4.98, "rms_fermi_velocity_1e5_m_per_s": 5.42, "resistivity_times_mean_free_path_1e-16_ohm_m2": 11.0, "lowest_plasma_frequency_eV": 4.63, "highest_plasma_frequency_eV": 5.61, "resistivity_times_mean_free_path_along_best_axis_1e-16_ohm_m2": 9.08, "resistivity_times_mean_free_path_along_worst_axis_1e-16_ohm_m2": 12.4}, "structure": {"cell": {"a": 3.231, "c": 6.458}, "sites": [["Sc", "1a", 0, 0, 0], ["Hf", "1a", 0, 0, 0.4912], ["Ru", "1b", 0.5, 0.5, 0.2575], ["Cu", "1b", 0.5, 0.5, 0.7423]], "relaxed_in": "r²SCAN", "starting_structure": "a calculated one from the Alexandria database"}, "ground_state": {"method": "r²SCAN", "program": "dft", "energy_above_hull_meV_per_atom": 74, "magnetic_order": "none"}, "notes_on_the_results": {"notes": ["The plasma frequency is 4.63 eV in the ab plane and 5.61 along c, with a root mean square of 4.98. On their own k-mesh, these sums have 0.54 states per eV and atom at the Fermi level.", "The resistivity times λ is 12.4 × 10⁻¹⁶ Ω m² in the ab plane and 9.08 along c, with a harmonic mean of 11.0."]}, "run_times": {"this_property": ["r²SCAN single point with band energies, 5 runs (4 atoms, 648 k-points): from 10 s (bands at 108 k-points) to 36 s (bands at 664 k-points) on 4 vCPUs, summing to 1.8 min.", "BoltzTraP2, band interpolation and Boltzmann transport, 3 runs (4 atoms, 3 bands): from 8 s (264 irreducible k-points) to 11 s (664 irreducible k-points) on 4 vCPUs (AMD EPYC), summing to 28 s.", "Together these used 9.0 vCPU-minutes."]}}